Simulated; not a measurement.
{"material": "amorphous Hf₀.₈Mg₀.₂O₁.₈ on GaN", "family": "amorphous insulators on GaN and silicon carbide", "design": {"channel": "GaN", "host": "Hf", "guest": "Mg", "share": 0.2, "nitrogen": 0}, "what": "one periodic stack of amorphous Hf₀.₈Mg₀.₂O₁.₈ and GaN(0001), with two interfaces", "formula": "Ga120Hf32Mg8H18N120O81", "method": "Quenched from the melt with the learned potential PET-MAD, and partly relaxed in r²SCAN with the channel's inner planes held. The barriers use this stack's line-up, HSE06 edges for the channel, and dielectric-dependent PBE0 edges for the vibrating glass. The channel is two mirrored halves, whose backs are capped with hydrogen and face each other across a gap.", "check_against_measurements": {"summary": "Barriers for holes were compared with 18 photoemission values from three groups, mostly of simple oxides on GaN. A change of insulator within one group's values was 0.63 eV off, against 1.03 eV for predicting no change, but among the metal oxides alone it was hardly better than predicting no change. Barriers for electrons failed the same check (1.6 eV off, no better than no change), and oxynitrides, the interface's own dipole and the other properties are unchecked.", "properties": {"barrier for holes": {"bar": "missed, with an error in a change of 0.63 eV, where 0.5 was allowed and predicting no change gives 1.03", "least_change_taken_as_resolved": "0.65 eV"}}, "failed": {"barrier for electrons": "an error in a change of 1.63 eV, against a bar of 0.50 and 1.60 for predicting no change"}}, "caveats": ["The hybrid's gaps of these glasses can miss those of real films by about 2 eV either way. Silica's is 9.9 eV against a measured 8.9 (Afanas'ev and Stesmans, 2000), and MgO's barriers on GaN are 2.3 eV for holes and 0.1 for electrons, against a measured 1.2 and 2.8 (Supardan and colleagues, 2019)."], "caution": "Some of these results are doubtful; see the notes after them.", "against_photoemission": "This very pair wasn't compared. In the check's HfO₂ on GaN, the barrier for holes is 0.31 eV above the median of 2 series of measurements (whose values span 1.3 eV). This design may miss by another amount.", "quench_ps": 13.8, "barriers_ev": {"electrons": 2.02, "holes": 1.015}, "r2scan_gap_at_one_k_point_ev": 2.3, "largest_force_left_ev_angstrom": 0.081, "structure_from_learned_potential": {"lattice_angstrom": [[9.567, 5.524, 0.0], [-9.567, 5.524, 0.0], [0.0, 0.0, 44.313]], "sites_fractional": [["Ga", 0.9936, 0.4869, 0.6337], ["Ga", 0.1683, 0.8314, 0.6324], ["Ga", 0.9976, 0.9959, 0.6316], ["Ga", 0.1654, 0.3296, 0.6331], ["Ga", 0.3343, 0.6623, 0.6343], ["Ga", 0.3282, 0.1645, 0.6346], ["Ga", 0.4985, 0.4935, 0.6328], ["Ga", 0.6634, 0.8253, 0.6332], ["Ga", 0.5023, 0.9964, 0.6344], ["Ga", 0.6604, 0.3271, 0.6316], ["Ga", 0.8359, 0.6651, 0.6312], ["Ga", 0.8297, 0.1605, 0.6333], ["N", 0.1633, 0.658, 0.6199], ["N", 0.3362, 0.0009, 0.6201], ["N", 0.1644, 0.1637, 0.6184], ["N", 0.3323, 0.4962, 0.619], ["N", 0.4985, 0.8288, 0.6187], ["N", 0.4943, 0.3272, 0.6181], ["N", 0.6657, 0.661, 0.6186], ["N", 0.8289, 0.9938, 0.6187], ["N", 0.6645, 0.1618, 0.6184], ["N", 0.831, 0.494, 0.6187], ["N", 0.0037, 0.8331, 0.6174], ["N", 0.9969, 0.3253, 0.6187], ["Ga", 0.1663, 0.6651, 0.5752], ["Ga", 0.3344, 0.0009, 0.5753], ["Ga", 0.1669, 0.1666, 0.5745], ["Ga", 0.3332, 0.4998, 0.5748], ["Ga", 0.4997, 0.8328, 0.5748], ["Ga", 0.4989, 0.3324, 0.5744], ["Ga", 0.6663, 0.6661, 0.5745], ["Ga", 0.8325, 0.9993, 0.5746], ["Ga", 0.6662, 0.1655, 0.5746], ["Ga", 0.8334, 0.4991, 0.5745], ["Ga", 0.001, 0.8337, 0.5739], ["Ga", 0.9996, 0.3323, 0.5746], ["N", 0.0, 0.5, 0.5601], ["N", 0.1667, 0.8333, 0.5601], ["N", 0.0, 0.0, 0.5601], ["N", 0.1667, 0.3333, 0.5601], ["N", 0.3333, 0.6667, 0.5601], ["N", 0.3333, 0.1667, 0.5601], ["N", 0.5, 0.5, 0.5601], ["N", 0.6667, 0.8333, 0.5601], ["N", 0.5, 0.0, 0.5601], ["N", 0.6667, 0.3333, 0.5601], ["N", 0.8333, 0.6667, 0.5601], ["N", 0.8333, 0.1667, 0.5601], ["Ga", 0.0, 0.5, 0.5159], ["Ga", 0.1667, 0.8333, 0.5159], ["Ga", 0.0, 0.0, 0.5159], ["Ga", 0.1667, 0.3333, 0.5159], ["Ga", 0.3333, 0.6667, 0.5159], ["Ga", 0.3333, 0.1667, 0.5159], ["Ga", 0.5, 0.5, 0.5159], ["Ga", 0.6667, 0.8333, 0.5159], ["Ga", 0.5, 0.0, 0.5159], ["Ga", 0.6667, 0.3333, 0.5159], ["Ga", 0.8333, 0.6667, 0.5159], ["Ga", 0.8333, 0.1667, 0.5159], ["N", 0.1667, 0.6667, 0.5015], ["N", 0.3333, 1.0, 0.5015], ["N", 0.1667, 0.1667, 0.5015], ["N", 0.3333, 0.5, 0.5015], ["N", 0.5, 0.8333, 0.5015], ["N", 0.5, 0.3333, 0.5015], ["N", 0.6667, 0.6667, 0.5015], ["N", 0.8333, 1.0, 0.5015], ["N", 0.6667, 0.1667, 0.5015], ["N", 0.8333, 0.5, 0.5015], ["N", 0.0, 0.8333, 0.5015], ["N", 1.0, 0.3333, 0.5015], ["Ga", 0.1667, 0.6667, 0.4573], ["Ga", 0.3333, 1.0, 0.4573], ["Ga", 0.1667, 0.1667, 0.4573], ["Ga", 0.3333, 0.5, 0.4573], ["Ga", 0.5, 0.8333, 0.4573], ["Ga", 0.5, 0.3333, 0.4573], ["Ga", 0.6667, 0.6667, 0.4573], ["Ga", 0.8333, 1.0, 0.4573], ["Ga", 0.6667, 0.1667, 0.4573], ["Ga", 0.8333, 0.5, 0.4573], ["Ga", 0.0, 0.8333, 0.4573], ["Ga", 1.0, 0.3333, 0.4573], ["N", 0.0, 0.5, 0.4429], ["N", 0.1667, 0.8333, 0.4429], ["N", 0.0, 0.0, 0.4429], ["N", 0.1667, 0.3333, 0.4429], ["N", 0.3333, 0.6667, 0.4429], ["N", 0.3333, 0.1667, 0.4429], ["N", 0.5, 0.5, 0.4429], ["N", 0.6667, 0.8333, 0.4429], ["N", 0.5, 0.0, 0.4429], ["N", 0.6667, 0.3333, 0.4429], ["N", 0.8333, 0.6667, 0.4429], ["N", 0.8333, 0.1667, 0.4429], ["Ga", 0.0, 0.5, 0.3987], ["Ga", 0.1667, 0.8333, 0.3987], ["Ga", 0.0, 0.0, 0.3987], ["Ga", 0.1667, 0.3333, 0.3987], ["Ga", 0.3333, 0.6667, 0.3987], ["Ga", 0.3333, 0.1667, 0.3987], ["Ga", 0.5, 0.5, 0.3987], ["Ga", 0.6667, 0.8333, 0.3987], ["Ga", 0.5, 0.0, 0.3987], ["Ga", 0.6667, 0.3333, 0.3987], ["Ga", 0.8333, 0.6667, 0.3987], ["Ga", 0.8333, 0.1667, 0.3987], ["N", 0.1667, 0.6667, 0.3843], ["N", 0.3333, 1.0, 0.3843], ["N", 0.1667, 0.1667, 0.3843], ["N", 0.3333, 0.5, 0.3843], ["N", 0.5, 0.8333, 0.3843], ["N", 0.5, 0.3333, 0.3843], ["N", 0.6667, 0.6667, 0.3843], ["N", 0.8333, 1.0, 0.3843], ["N", 0.6667, 0.1667, 0.3843], ["N", 0.8333, 0.5, 0.3843], ["N", 0.0, 0.8333, 0.3843], ["N", 1.0, 0.3333, 0.3843], ["H", 0.3333, 1.0, 0.3613], ["H", 0.1667, 0.1667, 0.3613], ["H", 0.3333, 0.5, 0.3613], ["H", 0.5, 0.8333, 0.3613], ["H", 0.6667, 0.6667, 0.3613], ["H", 0.6667, 0.1667, 0.3613], ["H", 0.8333, 0.5, 0.3613], ["H", 0.0, 0.8333, 0.3613], ["H", 1.0, 0.3333, 0.3613], ["Ga", 0.9966, 0.5013, 0.0017], ["Ga", 0.1677, 0.8364, 0.0018], ["Ga", 0.9984, 0.999, 0.0034], ["Ga", 0.1669, 0.3363, 0.0], ["Ga", 0.3332, 0.6735, 0.0007], ["Ga", 0.3328, 0.169, 0.0012], ["Ga", 0.5017, 0.5023, 0.9997], ["Ga", 0.6667, 0.8374, 0.9989], ["Ga", 0.5004, 0.0026, 0.9997], ["Ga", 0.6674, 0.3359, 0.9989], ["Ga", 0.834, 0.6727, 0.9992], ["Ga", 0.8341, 0.1673, 0.0011], ["N", 0.1641, 0.6674, 0.0153], ["N", 0.3351, 0.0033, 0.015], ["N", 0.1657, 0.1706, 0.0149], ["N", 0.3338, 0.5035, 0.013], ["N", 0.5007, 0.836, 0.0145], ["N", 0.5024, 0.3369, 0.0147], ["N", 0.6665, 0.6702, 0.0139], ["N", 0.831, 0.9996, 0.0155], ["N", 0.6674, 0.1698, 0.0138], ["N", 0.8312, 0.5039, 0.0139], ["N", 0.0003, 0.8335, 0.0157], ["N", 0.0005, 0.3356, 0.0148], ["Ga", 0.1664, 0.6667, 0.0591], ["Ga", 0.3341, 0.0006, 0.0588], ["Ga", 0.167, 0.1676, 0.059], ["Ga", 0.3338, 0.5005, 0.0582], ["Ga", 0.5007, 0.8339, 0.0585], ["Ga", 0.501, 0.3342, 0.0585], ["Ga", 0.6669, 0.6675, 0.0581], ["Ga", 0.8322, 0.9993, 0.0591], ["Ga", 0.6665, 0.1673, 0.0582], ["Ga", 0.8325, 0.5006, 0.0583], ["Ga", 0.9997, 0.8325, 0.0593], ["Ga", 0.0003, 0.3334, 0.0589], ["N", 0.0, 0.5, 0.0731], ["N", 0.1667, 0.8333, 0.0731], ["N", 0.0, 0.0, 0.0731], ["N", 0.1667, 0.3333, 0.0731], ["N", 0.3333, 0.6667, 0.0731], ["N", 0.3333, 0.1667, 0.0731], ["N", 0.5, 0.5, 0.0731], ["N", 0.6667, 0.8333, 0.0731], ["N", 0.5, 0.0, 0.0731], ["N", 0.6667, 0.3333, 0.0731], ["N", 0.8333, 0.6667, 0.0731], ["N", 0.8333, 0.1667, 0.0731], ["Ga", 0.0, 0.5, 0.1172], ["Ga", 0.1667, 0.8333, 0.1172], ["Ga", 0.0, 0.0, 0.1172], ["Ga", 0.1667, 0.3333, 0.1172], ["Ga", 0.3333, 0.6667, 0.1172], ["Ga", 0.3333, 0.1667, 0.1172], ["Ga", 0.5, 0.5, 0.1172], ["Ga", 0.6667, 0.8333, 0.1172], ["Ga", 0.5, 0.0, 0.1172], ["Ga", 0.6667, 0.3333, 0.1172], ["Ga", 0.8333, 0.6667, 0.1172], ["Ga", 0.8333, 0.1667, 0.1172], ["N", 0.1667, 0.6667, 0.1317], ["N", 0.3333, 1.0, 0.1317], ["N", 0.1667, 0.1667, 0.1317], ["N", 0.3333, 0.5, 0.1317], ["N", 0.5, 0.8333, 0.1317], ["N", 0.5, 0.3333, 0.1317], ["N", 0.6667, 0.6667, 0.1317], ["N", 0.8333, 1.0, 0.1317], ["N", 0.6667, 0.1667, 0.1317], ["N", 0.8333, 0.5, 0.1317], ["N", 0.0, 0.8333, 0.1317], ["N", 1.0, 0.3333, 0.1317], ["Ga", 0.1667, 0.6667, 0.1758], ["Ga", 0.3333, 1.0, 0.1758], ["Ga", 0.1667, 0.1667, 0.1758], ["Ga", 0.3333, 0.5, 0.1758], ["Ga", 0.5, 0.8333, 0.1758], ["Ga", 0.5, 0.3333, 0.1758], ["Ga", 0.6667, 0.6667, 0.1758], ["Ga", 0.8333, 1.0, 0.1758], ["Ga", 0.6667, 0.1667, 0.1758], ["Ga", 0.8333, 0.5, 0.1758], ["Ga", 0.0, 0.8333, 0.1758], ["Ga", 1.0, 0.3333, 0.1758], ["N", 0.0, 0.5, 0.1903], ["N", 0.1667, 0.8333, 0.1903], ["N", 0.0, 0.0, 0.1903], ["N", 0.1667, 0.3333, 0.1903], ["N", 0.3333, 0.6667, 0.1903], ["N", 0.3333, 0.1667, 0.1903], ["N", 0.5, 0.5, 0.1903], ["N", 0.6667, 0.8333, 0.1903], ["N", 0.5, 0.0, 0.1903], ["N", 0.6667, 0.3333, 0.1903], ["N", 0.8333, 0.6667, 0.1903], ["N", 0.8333, 0.1667, 0.1903], ["Ga", 0.0, 0.5, 0.2344], ["Ga", 0.1667, 0.8333, 0.2344], ["Ga", 0.0, 0.0, 0.2344], ["Ga", 0.1667, 0.3333, 0.2344], ["Ga", 0.3333, 0.6667, 0.2344], ["Ga", 0.3333, 0.1667, 0.2344], ["Ga", 0.5, 0.5, 0.2344], ["Ga", 0.6667, 0.8333, 0.2344], ["Ga", 0.5, 0.0, 0.2344], ["Ga", 0.6667, 0.3333, 0.2344], ["Ga", 0.8333, 0.6667, 0.2344], ["Ga", 0.8333, 0.1667, 0.2344], ["N", 0.1667, 0.6667, 0.2489], ["N", 0.3333, 1.0, 0.2489], ["N", 0.1667, 0.1667, 0.2489], ["N", 0.3333, 0.5, 0.2489], ["N", 0.5, 0.8333, 0.2489], ["N", 0.5, 0.3333, 0.2489], ["N", 0.6667, 0.6667, 0.2489], ["N", 0.8333, 1.0, 0.2489], ["N", 0.6667, 0.1667, 0.2489], ["N", 0.8333, 0.5, 0.2489], ["N", 0.0, 0.8333, 0.2489], ["N", 1.0, 0.3333, 0.2489], ["H", 0.3333, 1.0, 0.2719], ["H", 0.1667, 0.1667, 0.2719], ["H", 0.3333, 0.5, 0.2719], ["H", 0.5, 0.8333, 0.2719], ["H", 0.6667, 0.6667, 0.2719], ["H", 0.6667, 0.1667, 0.2719], ["H", 0.8333, 0.5, 0.2719], ["H", 0.0, 0.8333, 0.2719], ["H", 1.0, 0.3333, 0.2719], ["O", 0.878, 0.6905, 0.6712], ["O", 0.7005, 0.6818, 0.7209], ["O", 0.8461, 0.062, 0.9071], ["O", 0.7501, 0.2755, 0.7834], ["O", 0.843, 0.1484, 0.9601], ["O", 0.4957, 0.7606, 0.822], ["Hf", 0.1326, 0.1547, 0.7023], ["O", 0.3036, 0.6843, 0.9594], ["O", 0.2515, 0.6757, 0.9043], ["O", 0.0013, 0.9957, 0.9617], ["Hf", 0.5656, 0.1324, 0.8718], ["O", 0.8307, 0.7853, 0.9004], ["Hf", 0.9655, 0.788, 0.808], ["O", 0.0822, 0.966, 0.7239], ["O", 0.2765, 0.2187, 0.7384], ["Hf", 0.4614, 0.7597, 0.7735], ["Hf", 0.4998, 0.6171, 0.7038], ["O", 0.5087, 0.966, 0.6762], ["Hf", 0.9991, 0.1453, 0.9376], ["Hf", 0.8954, 0.3228, 0.8637], ["Hf", 0.102, 0.6655, 0.8716], ["O", 0.9965, 0.6563, 0.9154], ["O", 0.942, 0.6756, 0.7272], ["O", 0.4236, 0.55, 0.7873], ["O", 0.7243, 0.137, 0.7331], ["O", 0.3112, 0.1829, 0.6769], ["O", 0.5152, 0.4519, 0.733], ["O", 0.3196, 0.5132, 0.7269], ["O", 0.8321, 0.9581, 0.7229], ["Hf", 0.0487, 0.1451, 0.8137], ["O", 0.2449, 0.642, 0.7837], ["O", 0.0108, 0.3954, 0.9049], ["O", 0.4447, 0.1151, 0.7242], ["O", 0.1123, 0.1015, 0.8539], ["O", 0.0726, 0.0207, 0.7839], ["O", 0.8424, 0.7515, 0.7723], ["Hf", 0.0213, 0.8415, 0.9316], ["Hf", 0.4562, 0.769, 0.8674], ["Hf", 0.4856, 0.3209, 0.9336], ["O", 0.2601, 0.8611, 0.7406], ["O", 0.8937, 0.1441, 0.8479], ["O", 0.2561, 0.3098, 0.8078], ["Hf", 0.6886, 0.9827, 0.7008], ["O", 0.4996, 0.9889, 0.9583], ["Mg", 0.6726, 0.0205, 0.9331], ["O", 0.174, 0.8524, 0.9602], ["O", 0.9279, 0.5835, 0.785], ["O", 0.5848, 0.5395, 0.8556], ["Hf", 0.6534, 0.6815, 0.9324], ["Hf", 0.8929, 0.8254, 0.7035], ["O", 0.0406, 0.2462, 0.7282], ["Hf", 0.7422, 0.5598, 0.7486], ["Mg", 0.7602, 0.4293, 0.8094], ["Hf", 0.7791, 0.6165, 0.8703], ["O", 0.8572, 0.0809, 0.7884], ["O", 0.1677, 0.6429, 0.7148], ["Hf", 0.8309, 0.4412, 0.9234], ["O", 0.7908, 0.6192, 0.8253], ["Hf", 0.2618, 0.1046, 0.8836], ["O", 0.741, 0.2477, 0.9013], ["O", 0.6866, 0.8659, 0.8627], ["Hf", 0.0962, 0.6618, 0.7581], ["Mg", 0.3607, 0.9388, 0.8202], ["O", 0.6601, 0.8223, 0.7826], ["Hf", 0.1521, 0.5136, 0.9361], ["Mg", 0.0163, 0.6464, 0.6895], ["Mg", 0.6055, 0.6113, 0.8132], ["Mg", 0.8508, 0.9266, 0.7652], ["Hf", 0.1347, 0.4458, 0.7081], ["O", 0.2855, 0.7845, 0.8506], ["O", 0.2136, 0.9136, 0.9045], ["O", 0.1651, 0.8502, 0.7918], ["O", 0.9748, 0.4585, 0.6765], ["O", 0.8416, 0.7042, 0.9576], ["O", 0.3525, 0.6606, 0.6764], ["O", 0.3417, 0.1973, 0.961], ["O", 0.1497, 0.3427, 0.9559], ["O", 0.6098, 0.454, 0.7861], ["O", 0.4967, 0.4776, 0.6746], ["Hf", 0.2299, 0.0166, 0.7571], ["O", 0.558, 0.9922, 0.8424], ["O", 0.7135, 0.2819, 0.8436], ["O", 0.1542, 0.3216, 0.675], ["O", 0.0626, 0.4942, 0.8444], ["O", 0.3392, 0.3061, 0.9005], ["O", 0.9944, 0.9984, 0.6733], ["O", 0.8029, 0.1497, 0.6748], ["O", 0.6709, 0.3452, 0.9564], ["O", 0.6621, 0.8106, 0.6755], ["O", 0.1869, 0.8215, 0.6736], ["O", 0.6785, 0.5, 0.9113], ["Mg", 0.4217, 0.4812, 0.8787], ["O", 0.5044, 0.9356, 0.9004], ["Hf", 0.9062, 0.2583, 0.7632], ["Hf", 0.9012, 0.975, 0.8736], ["O", 0.0005, 0.4466, 0.7431], ["O", 0.6611, 0.8366, 0.9566], ["O", 0.0471, 0.3299, 0.7984], ["O", 0.9849, 0.4868, 0.9592], ["O", 0.5081, 0.6607, 0.9029], ["Hf", 0.4017, 0.357, 0.7727], ["Hf", 0.3372, 0.8619, 0.9313], ["Hf", 0.4949, 0.2987, 0.7025], ["O", 0.3793, 0.0891, 0.8508], ["O", 0.8693, 0.497, 0.8756], ["O", 0.409, 0.1677, 0.7812], ["O", 0.5191, 0.509, 0.9574], ["O", 0.4593, 0.1635, 0.9062], ["O", 0.8832, 0.9149, 0.8268], ["Hf", 0.2362, 0.494, 0.8141], ["O", 0.6348, 0.3063, 0.6727], ["O", 0.0633, 0.0306, 0.908], ["Mg", 0.7866, 0.307, 0.6969], ["O", 0.0082, 0.7687, 0.8553], ["Hf", 0.5745, 0.1515, 0.76], ["Hf", 0.3352, 0.828, 0.7008], ["Hf", 0.6959, 0.9467, 0.8208], ["O", 0.3248, 0.5485, 0.8545], ["O", 0.497, 0.9611, 0.7821], ["O", 0.6891, 0.3646, 0.7297], ["O", 0.5027, 0.8098, 0.7269]]}, "structure_after_r2scan": {"lattice_angstrom": [[9.567, 5.524, 0.0], [-9.567, 5.524, 0.0], [0.0, 0.0, 44.313]], "sites_fractional": [["Ga", 0.9957, 0.4884, 0.6337], ["Ga", 0.1703, 0.8328, 0.6323], ["Ga", 0.9993, 0.9968, 0.6317], ["Ga", 0.1669, 0.3308, 0.6332], ["Ga", 0.336, 0.6633, 0.6343], ["Ga", 0.33, 0.1658, 0.6346], ["Ga", 0.5, 0.4946, 0.6327], ["Ga", 0.6646, 0.8267, 0.6332], ["Ga", 0.5037, 0.9974, 0.6342], ["Ga", 0.6616, 0.3277, 0.6314], ["Ga", 0.8376, 0.6664, 0.6315], ["Ga", 0.8312, 0.1615, 0.6332], ["N", 0.165, 0.6593, 0.6198], ["N", 0.3378, 0.0023, 0.62], ["N", 0.1659, 0.1648, 0.6185], ["N", 0.3337, 0.4971, 0.619], ["N", 0.4996, 0.8298, 0.6186], ["N", 0.4956, 0.3282, 0.618], ["N", 0.6674, 0.6623, 0.6187], ["N", 0.8306, 0.9947, 0.6187], ["N", 0.666, 0.1627, 0.6182], ["N", 0.8325, 0.4951, 0.6188], ["N", 0.0053, 0.8342, 0.6174], ["N", 0.9986, 0.3266, 0.6187], ["Ga", 0.1665, 0.6652, 0.5753], ["Ga", 0.3347, 0.0012, 0.5753], ["Ga", 0.1671, 0.1667, 0.5747], ["Ga", 0.3333, 0.4999, 0.5749], ["Ga", 0.4998, 0.833, 0.5749], ["Ga", 0.4989, 0.3325, 0.5744], ["Ga", 0.6666, 0.6663, 0.5746], ["Ga", 0.8327, 0.9994, 0.5747], ["Ga", 0.6663, 0.1655, 0.5746], ["Ga", 0.8336, 0.4993, 0.5747], ["Ga", 0.0011, 0.8339, 0.574], ["Ga", 0.9998, 0.3324, 0.5747], ["N", 0.0, 0.5, 0.5601], ["N", 0.1667, 0.8333, 0.5601], ["N", 0.0, 0.0, 0.5601], ["N", 0.1667, 0.3333, 0.5601], ["N", 0.3333, 0.6667, 0.5601], ["N", 0.3333, 0.1667, 0.5601], ["N", 0.5, 0.5, 0.5601], ["N", 0.6667, 0.8333, 0.5601], ["N", 0.5, 0.0, 0.5601], ["N", 0.6667, 0.3333, 0.5601], ["N", 0.8333, 0.6667, 0.5601], ["N", 0.8333, 0.1667, 0.5601], ["Ga", 0.0, 0.5, 0.5159], ["Ga", 0.1667, 0.8333, 0.5159], ["Ga", 0.0, 0.0, 0.5159], ["Ga", 0.1667, 0.3333, 0.5159], ["Ga", 0.3333, 0.6667, 0.5159], ["Ga", 0.3333, 0.1667, 0.5159], ["Ga", 0.5, 0.5, 0.5159], ["Ga", 0.6667, 0.8333, 0.5159], ["Ga", 0.5, 0.0, 0.5159], ["Ga", 0.6667, 0.3333, 0.5159], ["Ga", 0.8333, 0.6667, 0.5159], ["Ga", 0.8333, 0.1667, 0.5159], ["N", 0.1667, 0.6667, 0.5015], ["N", 0.3333, 1.0, 0.5015], ["N", 0.1667, 0.1667, 0.5015], ["N", 0.3333, 0.5, 0.5015], ["N", 0.5, 0.8333, 0.5015], ["N", 0.5, 0.3333, 0.5015], ["N", 0.6667, 0.6667, 0.5015], ["N", 0.8333, 1.0, 0.5015], ["N", 0.6667, 0.1667, 0.5015], ["N", 0.8333, 0.5, 0.5015], ["N", 0.0, 0.8333, 0.5015], ["N", 1.0, 0.3333, 0.5015], ["Ga", 0.1667, 0.6667, 0.4573], ["Ga", 0.3333, 1.0, 0.4573], ["Ga", 0.1667, 0.1667, 0.4573], ["Ga", 0.3333, 0.5, 0.4573], ["Ga", 0.5, 0.8333, 0.4573], ["Ga", 0.5, 0.3333, 0.4573], ["Ga", 0.6667, 0.6667, 0.4573], ["Ga", 0.8333, 1.0, 0.4573], ["Ga", 0.6667, 0.1667, 0.4573], ["Ga", 0.8333, 0.5, 0.4573], ["Ga", 0.0, 0.8333, 0.4573], ["Ga", 1.0, 0.3333, 0.4573], ["N", 0.0, 0.5, 0.4429], ["N", 0.1667, 0.8333, 0.4429], ["N", 0.0, 0.0, 0.4429], ["N", 0.1667, 0.3333, 0.4429], ["N", 0.3333, 0.6667, 0.4429], ["N", 0.3333, 0.1667, 0.4429], ["N", 0.5, 0.5, 0.4429], ["N", 0.6667, 0.8333, 0.4429], ["N", 0.5, 0.0, 0.4429], ["N", 0.6667, 0.3333, 0.4429], ["N", 0.8333, 0.6667, 0.4429], ["N", 0.8333, 0.1667, 0.4429], ["Ga", 0.0, 0.5, 0.3987], ["Ga", 0.1667, 0.8333, 0.3987], ["Ga", 0.0, 0.0, 0.3987], ["Ga", 0.1667, 0.3333, 0.3987], ["Ga", 0.3333, 0.6667, 0.3987], ["Ga", 0.3333, 0.1667, 0.3987], ["Ga", 0.5, 0.5, 0.3987], ["Ga", 0.6667, 0.8333, 0.3987], ["Ga", 0.5, 0.0, 0.3987], ["Ga", 0.6667, 0.3333, 0.3987], ["Ga", 0.8333, 0.6667, 0.3987], ["Ga", 0.8333, 0.1667, 0.3987], ["N", 0.1667, 0.6667, 0.3843], ["N", 0.3333, 1.0, 0.3843], ["N", 0.1667, 0.1667, 0.3843], ["N", 0.3333, 0.5, 0.3843], ["N", 0.5, 0.8333, 0.3843], ["N", 0.5, 0.3333, 0.3843], ["N", 0.6667, 0.6667, 0.3843], ["N", 0.8333, 1.0, 0.3843], ["N", 0.6667, 0.1667, 0.3843], ["N", 0.8333, 0.5, 0.3843], ["N", 0.0, 0.8333, 0.3843], ["N", 1.0, 0.3333, 0.3843], ["H", 0.3333, 1.0, 0.3613], ["H", 0.1667, 0.1667, 0.3613], ["H", 0.3333, 0.5, 0.3613], ["H", 0.5, 0.8333, 0.3613], ["H", 0.6667, 0.6667, 0.3613], ["H", 0.6667, 0.1667, 0.3613], ["H", 0.8333, 0.5, 0.3613], ["H", 0.0, 0.8333, 0.3613], ["H", 1.0, 0.3333, 0.3613], ["Ga", 0.9969, 0.5026, 0.0013], ["Ga", 0.1679, 0.8375, 0.0015], ["Ga", 0.9986, 0.9998, 0.0031], ["Ga", 0.1674, 0.3377, 0.9997], ["Ga", 0.3337, 0.6747, 0.0005], ["Ga", 0.3335, 0.1703, 0.0009], ["Ga", 0.5026, 0.5037, 0.9995], ["Ga", 0.6672, 0.8385, 0.9987], ["Ga", 0.5009, 0.0038, 0.9995], ["Ga", 0.6679, 0.3373, 0.9985], ["Ga", 0.8347, 0.674, 0.9989], ["Ga", 0.8345, 0.1683, 0.001], ["N", 0.1644, 0.6685, 0.0152], ["N", 0.3354, 0.0043, 0.0149], ["N", 0.1662, 0.1717, 0.0147], ["N", 0.3344, 0.5046, 0.013], ["N", 0.5013, 0.8372, 0.0145], ["N", 0.5032, 0.3383, 0.0146], ["N", 0.6673, 0.6716, 0.0139], ["N", 0.8315, 0.0005, 0.0155], ["N", 0.6681, 0.1713, 0.0137], ["N", 0.8317, 0.505, 0.0138], ["N", 0.0009, 0.8347, 0.0156], ["N", 0.0012, 0.3371, 0.0147], ["Ga", 0.1663, 0.6668, 0.0589], ["Ga", 0.3341, 0.0007, 0.0586], ["Ga", 0.167, 0.1678, 0.0588], ["Ga", 0.3337, 0.5006, 0.058], ["Ga", 0.5008, 0.8341, 0.0584], ["Ga", 0.5012, 0.3344, 0.0583], ["Ga", 0.667, 0.6677, 0.058], ["Ga", 0.8322, 0.9994, 0.059], ["Ga", 0.6665, 0.1674, 0.0581], ["Ga", 0.8325, 0.5007, 0.0581], ["Ga", 0.9998, 0.8327, 0.0591], ["Ga", 0.0003, 0.3336, 0.0587], ["N", 0.0, 0.5, 0.0731], ["N", 0.1667, 0.8333, 0.0731], ["N", 0.0, 0.0, 0.0731], ["N", 0.1667, 0.3333, 0.0731], ["N", 0.3333, 0.6667, 0.0731], ["N", 0.3333, 0.1667, 0.0731], ["N", 0.5, 0.5, 0.0731], ["N", 0.6667, 0.8333, 0.0731], ["N", 0.5, 0.0, 0.0731], ["N", 0.6667, 0.3333, 0.0731], ["N", 0.8333, 0.6667, 0.0731], ["N", 0.8333, 0.1667, 0.0731], ["Ga", 0.0, 0.5, 0.1172], ["Ga", 0.1667, 0.8333, 0.1172], ["Ga", 0.0, 0.0, 0.1172], ["Ga", 0.1667, 0.3333, 0.1172], ["Ga", 0.3333, 0.6667, 0.1172], ["Ga", 0.3333, 0.1667, 0.1172], ["Ga", 0.5, 0.5, 0.1172], ["Ga", 0.6667, 0.8333, 0.1172], ["Ga", 0.5, 0.0, 0.1172], ["Ga", 0.6667, 0.3333, 0.1172], ["Ga", 0.8333, 0.6667, 0.1172], ["Ga", 0.8333, 0.1667, 0.1172], ["N", 0.1667, 0.6667, 0.1317], ["N", 0.3333, 1.0, 0.1317], ["N", 0.1667, 0.1667, 0.1317], ["N", 0.3333, 0.5, 0.1317], ["N", 0.5, 0.8333, 0.1317], ["N", 0.5, 0.3333, 0.1317], ["N", 0.6667, 0.6667, 0.1317], ["N", 0.8333, 1.0, 0.1317], ["N", 0.6667, 0.1667, 0.1317], ["N", 0.8333, 0.5, 0.1317], ["N", 0.0, 0.8333, 0.1317], ["N", 1.0, 0.3333, 0.1317], ["Ga", 0.1667, 0.6667, 0.1758], ["Ga", 0.3333, 1.0, 0.1758], ["Ga", 0.1667, 0.1667, 0.1758], ["Ga", 0.3333, 0.5, 0.1758], ["Ga", 0.5, 0.8333, 0.1758], ["Ga", 0.5, 0.3333, 0.1758], ["Ga", 0.6667, 0.6667, 0.1758], ["Ga", 0.8333, 1.0, 0.1758], ["Ga", 0.6667, 0.1667, 0.1758], ["Ga", 0.8333, 0.5, 0.1758], ["Ga", 0.0, 0.8333, 0.1758], ["Ga", 1.0, 0.3333, 0.1758], ["N", 0.0, 0.5, 0.1903], ["N", 0.1667, 0.8333, 0.1903], ["N", 0.0, 0.0, 0.1903], ["N", 0.1667, 0.3333, 0.1903], ["N", 0.3333, 0.6667, 0.1903], ["N", 0.3333, 0.1667, 0.1903], ["N", 0.5, 0.5, 0.1903], ["N", 0.6667, 0.8333, 0.1903], ["N", 0.5, 0.0, 0.1903], ["N", 0.6667, 0.3333, 0.1903], ["N", 0.8333, 0.6667, 0.1903], ["N", 0.8333, 0.1667, 0.1903], ["Ga", 0.0, 0.5, 0.2344], ["Ga", 0.1667, 0.8333, 0.2344], ["Ga", 0.0, 0.0, 0.2344], ["Ga", 0.1667, 0.3333, 0.2344], ["Ga", 0.3333, 0.6667, 0.2344], ["Ga", 0.3333, 0.1667, 0.2344], ["Ga", 0.5, 0.5, 0.2344], ["Ga", 0.6667, 0.8333, 0.2344], ["Ga", 0.5, 0.0, 0.2344], ["Ga", 0.6667, 0.3333, 0.2344], ["Ga", 0.8333, 0.6667, 0.2344], ["Ga", 0.8333, 0.1667, 0.2344], ["N", 0.1667, 0.6667, 0.2489], ["N", 0.3333, 1.0, 0.2489], ["N", 0.1667, 0.1667, 0.2489], ["N", 0.3333, 0.5, 0.2489], ["N", 0.5, 0.8333, 0.2489], ["N", 0.5, 0.3333, 0.2489], ["N", 0.6667, 0.6667, 0.2489], ["N", 0.8333, 1.0, 0.2489], ["N", 0.6667, 0.1667, 0.2489], ["N", 0.8333, 0.5, 0.2489], ["N", 0.0, 0.8333, 0.2489], ["N", 1.0, 0.3333, 0.2489], ["H", 0.3333, 1.0, 0.2719], ["H", 0.1667, 0.1667, 0.2719], ["H", 0.3333, 0.5, 0.2719], ["H", 0.5, 0.8333, 0.2719], ["H", 0.6667, 0.6667, 0.2719], ["H", 0.6667, 0.1667, 0.2719], ["H", 0.8333, 0.5, 0.2719], ["H", 0.0, 0.8333, 0.2719], ["H", 1.0, 0.3333, 0.2719], ["O", 0.8836, 0.695, 0.6713], ["O", 0.7064, 0.6859, 0.7202], ["O", 0.848, 0.0666, 0.907], ["O", 0.7545, 0.2839, 0.7827], ["O", 0.8449, 0.1505, 0.9601], ["O", 0.4983, 0.7648, 0.8217], ["Hf", 0.1369, 0.1597, 0.7025], ["O", 0.3051, 0.6856, 0.9594], ["O", 0.2523, 0.6801, 0.9044], ["O", 0.001, 0.9971, 0.9615], ["Hf", 0.5666, 0.1367, 0.8714], ["O", 0.8325, 0.7896, 0.9002], ["Hf", 0.9694, 0.7967, 0.8077], ["O", 0.0889, 0.9723, 0.724], ["O", 0.283, 0.2251, 0.7378], ["Hf", 0.4645, 0.7624, 0.7732], ["Hf", 0.5057, 0.6217, 0.7037], ["O", 0.5121, 0.9703, 0.676], ["Hf", 0.0003, 0.1473, 0.9374], ["Hf", 0.8969, 0.3274, 0.8632], ["Hf", 0.104, 0.6692, 0.8713], ["O", 0.9966, 0.66, 0.9148], ["O", 0.9488, 0.6806, 0.7272], ["O", 0.4266, 0.5551, 0.7871], ["O", 0.7285, 0.142, 0.7329], ["O", 0.3158, 0.1877, 0.6767], ["O", 0.52, 0.4572, 0.7329], ["O", 0.3255, 0.5191, 0.7272], ["O", 0.8376, 0.9628, 0.7224], ["Hf", 0.0523, 0.1512, 0.8136], ["O", 0.2491, 0.6474, 0.7838], ["O", 0.0137, 0.4038, 0.9042], ["O", 0.4526, 0.1218, 0.7241], ["O", 0.1156, 0.1075, 0.8538], ["O", 0.0778, 0.0284, 0.7839], ["O", 0.8527, 0.7619, 0.771], ["Hf", 0.023, 0.8449, 0.931], ["Hf", 0.4595, 0.7735, 0.8671], ["Hf", 0.4872, 0.3244, 0.9333], ["O", 0.2651, 0.8681, 0.7405], ["O", 0.8971, 0.1497, 0.8478], ["O", 0.2596, 0.3154, 0.8075], ["Hf", 0.6926, 0.987, 0.7009], ["O", 0.5006, 0.9915, 0.9582], ["Mg", 0.6742, 0.0255, 0.9328], ["O", 0.1738, 0.8527, 0.96], ["O", 0.9308, 0.5896, 0.7849], ["O", 0.5853, 0.5352, 0.855], ["Hf", 0.656, 0.6841, 0.9321], ["Hf", 0.9006, 0.8296, 0.7041], ["O", 0.0445, 0.2512, 0.7283], ["Hf", 0.7476, 0.5651, 0.7486], ["Mg", 0.7634, 0.4363, 0.8093], ["Hf", 0.7803, 0.6207, 0.8698], ["O", 0.8589, 0.0865, 0.7881], ["O", 0.174, 0.6485, 0.715], ["Hf", 0.8323, 0.4461, 0.923], ["O", 0.7933, 0.6297, 0.8248], ["Hf", 0.2636, 0.1095, 0.8835], ["O", 0.7432, 0.2528, 0.9008], ["O", 0.6897, 0.8694, 0.8621], ["Hf", 0.1004, 0.6675, 0.7583], ["Mg", 0.3601, 0.9416, 0.8203], ["O", 0.6632, 0.8244, 0.7824], ["Hf", 0.1537, 0.5164, 0.9358], ["Mg", 0.0223, 0.6504, 0.6896], ["Mg", 0.6065, 0.6153, 0.8131], ["Mg", 0.8527, 0.9329, 0.7649], ["Hf", 0.1407, 0.4514, 0.7085], ["O", 0.2877, 0.7873, 0.8504], ["O", 0.215, 0.9178, 0.9045], ["O", 0.1694, 0.8564, 0.7918], ["O", 0.9801, 0.4627, 0.6764], ["O", 0.8437, 0.7053, 0.9575], ["O", 0.3559, 0.6625, 0.6762], ["O", 0.3454, 0.1984, 0.9607], ["O", 0.1503, 0.3448, 0.9558], ["O", 0.6144, 0.4614, 0.7859], ["O", 0.5013, 0.4827, 0.6744], ["Hf", 0.2343, 0.0226, 0.7573], ["O", 0.5598, 0.9958, 0.8425], ["O", 0.7153, 0.2851, 0.8431], ["O", 0.1589, 0.3267, 0.6751], ["O", 0.0643, 0.498, 0.8439], ["O", 0.3409, 0.3109, 0.9007], ["O", 0.0, 0.002, 0.6733], ["O", 0.8061, 0.1526, 0.6745], ["O", 0.673, 0.3489, 0.9562], ["O", 0.6638, 0.8146, 0.6753], ["O", 0.1927, 0.8245, 0.6734], ["O", 0.68, 0.5046, 0.9113], ["Mg", 0.4241, 0.4847, 0.8783], ["O", 0.5059, 0.9396, 0.9002], ["Hf", 0.9104, 0.2651, 0.7631], ["Hf", 0.9032, 0.981, 0.8732], ["O", 0.007, 0.4536, 0.7434], ["O", 0.6632, 0.8387, 0.9565], ["O", 0.0507, 0.3354, 0.7981], ["O", 0.9871, 0.4914, 0.9588], ["O", 0.5129, 0.6645, 0.9024], ["Hf", 0.4059, 0.3629, 0.7726], ["Hf", 0.3383, 0.865, 0.931], ["Hf", 0.4997, 0.304, 0.7026], ["O", 0.3802, 0.0932, 0.8507], ["O", 0.8698, 0.5013, 0.8748], ["O", 0.4149, 0.1743, 0.7808], ["O", 0.5209, 0.5117, 0.9574], ["O", 0.4607, 0.1674, 0.9061], ["O", 0.8877, 0.9231, 0.8263], ["Hf", 0.2386, 0.4989, 0.814], ["O", 0.6369, 0.3078, 0.6724], ["O", 0.0656, 0.0354, 0.9077], ["Mg", 0.7897, 0.3107, 0.6967], ["O", 0.0117, 0.7732, 0.8547], ["Hf", 0.5787, 0.1549, 0.7603], ["Hf", 0.3402, 0.8329, 0.7011], ["Hf", 0.6975, 0.9512, 0.8203], ["O", 0.3276, 0.5532, 0.8544], ["O", 0.5045, 0.9659, 0.7821], ["O", 0.6964, 0.3739, 0.7287], ["O", 0.5077, 0.8148, 0.7265]]}, "definitions": "The barrier for holes is the channel's valence edge less the insulator's, and that for electrons is the insulator's conduction edge less the channel's. By our own rule, the glass's valence edge passes over one filled level for every 20 anions, which in oxides usually puts it 0.2 to 0.7 eV under the highest, and with nitrogen can put it further. Its conduction edge passes over up to as many empty levels that are spread over fewer than ten atoms.", "notes_on_the_results": {"known_limit": "Against 12 measured cases on GaN and SiC, ten of this method's conduction edges were within about 0.8 eV, as often high as low. MgO's was about 3 eV too low, and that of an oxide of Al and Ti 1.5 eV too high. So a change in the barrier for electrons between insulators was no better than predicting none. "}, "run_times": ["r²SCAN and HSE06 on the channel's crystal (4 atoms): 11 s on 16 vCPUs (Intel Xeon).", "melt, quench and vibrations of the glass with PET-MAD, 6 runs (98 atoms): 1,162 to 2,651 s each on 4 vCPUs (AMD EPYC, Intel Xeon).", "r²SCAN relaxation of the glass in the DFT code, 6 runs (98 atoms): 187 to 298 s each on 16 vCPUs (AMD EPYC).", "levels of the glass in the DFT code, once with HSE06 and twice with dielectric-dependent PBE0, 6 runs (98 atoms): 358 to 426 s each on 16 vCPUs (AMD EPYC).", "melt and quench of the insulator on the channel with PET-MAD, 10 runs (289 atoms): 646 to 2,012 s each on 16 vCPUs (AMD EPYC, Intel Xeon).", "r²SCAN relaxation of the stack in the DFT code, 10 runs (379 atoms): 439 to 943 s each on 16 vCPUs (AMD EPYC, Intel Xeon)."]}